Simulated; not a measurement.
{"formula": "Sc2Ru3Si4", "space_group": "C2/c", "property": "optical response and colour of a metal", "method": {"name": "r²SCAN", "program": "dft", "known_error": "In our tests on 21 metals, its reflectance near 633 nm missed the measured one by 4 percentage points in the median, but by 19 to 28 in copper, TiN and AuAl₂, and in an earlier test by 38 in VN."}, "notes": ["The spectrum is that of independent particles, without local fields or spin–orbit coupling. The free electrons' damping isn't calculated, but taken as 0.1 eV. The transitions between bands are smeared by 0.1 eV, and their lifetimes, which would smooth peaks and dips, are left out.", "A reflectance is a flat surface's at normal incidence, and the colour is that of its mirror reflection in daylight. They and ε are means over polarisations. The film is free-standing and has that mean ε, and the sunlight is AM1.5G. The sphere is far smaller than the wavelength, and a value for a range is a mean over photon energy.", "The lowest plasmon is taken as the first energy at which ε₁ rises through zero with an ε₂ under 2, or under 5 if that zero is sharp. The strongest peak of energy loss can lie far higher. Over 8 eV ε₁ often grazes zero, so the plasmon can be many eV wide, and another zero could have counted. Its energy hasn't been tested against measurement."], "values": {"unscreened_plasma_energy_of_free_electrons_eV": 1.11, "least_unscreened_plasma_energy_over_polarisations_eV": 1.01, "polarisation_of_plasmon_and_onset": "in the direction in which the crystal conducts best", "lowest_plasmon_eV": 20.42, "interband_onset_eV": null, "reflectance_percent": {"450 nm": 48, "550 nm": 50, "633 nm": 50, "650 nm": 49}, "permittivity_at_633_nm": {"ε1": 17, "ε2": 21}, "interband_ε2": {"0.5 eV": 21, "0.75 eV": 13, "1 eV": 16, "1.25 eV": 17, "1.5 eV": 20, "2 eV": 22, "3 eV": 18, "5 eV": 10}, "colour_CIELAB": {"L*": 76, "a*": -1, "b*": 2, "C*": 2}, "sunlight_absorbed_by_an_opaque_piece_percent": 51, "daylight_through_a_10_nm_film_percent": 19, "width_of_hyperbolic_range_eV": 0.0, "absorption_of_a_small_sphere_in_water_um2_per_um3": {"400 to 700 nm": 9.7, "700 to 1350 nm": 3.1}, "mean_interband_ε2_from_800_to_2500_nm": 17}, "structure": {"cell": {"a": 19.034, "b": 5.279, "c": 13.334, "beta": 127.79}, "sites": [["Sc", "8f", 0.0728, 0.1321, 0.1447], ["Sc", "8f", 0.1647, 0.3729, 0.8612], ["Ru", "8f", 0.0189, 0.3786, 0.9137], ["Ru", "8f", 0.1223, 0.1263, 0.4319], ["Ru", "8f", 0.2393, 0.0918, 0.7172], ["Si", "4e", 0, 0.3704, 0.25], ["Si", "4e", 0, 0.8808, 0.25], ["Si", "8f", 0.1143, 0.3625, 0.6075], ["Si", "8f", 0.1723, 0.2487, 0.0676], ["Si", "8f", 0.2366, 0.1237, 0.3999]], "relaxed_in": "r²SCAN", "starting_structure": "a measured one from the Crystallography Open Database"}, "ground_state": {"method": "r²SCAN", "program": "dft", "energy_above_hull_meV_per_atom": 0, "magnetic_order": "none"}, "notes_on_the_results": {"notes": ["The free electrons' plasma energy is 1.11 eV (1.2 along b, 1.1 at 62° from a and 1.0 at 24° from c). The plasmon is given for light polarised in the direction in which the crystal conducts best. With the transitions between bands, the lowest plasmon lies at 20.42 eV, where that polarisation's ε₁ rises through zero and ε₂, with the free electrons' part, is 0.46.", "Up to 8 eV, the mean ε₂ of the transitions between bands has a local peak of 23 at 2.1 eV. For light polarised in the direction in which the crystal conducts best, the ε₂ of the transitions between bands is already over 1 at 0.3 eV, the lowest energy that is looked at, so no onset is given. A clear window, in which it stays under 1 just above the plasmon, is looked for only where the plasmon lies under 5 eV.", "At 633 nm, depending on the polarisation, the reflectance runs from 48 to 53%, a contrast of 5 points.", "The absorption of a small sphere of it in water has no strong, clear peak between 0.5 and 5 eV, but rises to 42 μm² per μm³ by 5 eV. The sphere's plasmon needs ε₁ near −3.5 and a small ε₂.", "From 5.42 eV to 7.37 eV, ε₁ is negative for one polarisation and positive for another, and that is the widest of several such stretches. But to count as hyperbolic it has to be larger in size than ε₂ in both, and no such range is 0.05 eV wide. Within that stretch it comes nearest at 6.23 eV, where ε is −1.0 + 9.5i at 24° from c and 1.0 + 9.7i along b."]}, "run_times": {"this_property": ["r²SCAN single point with independent-particle optics (36 atoms, 135 k-points, 261 empty bands): 1.7 h on 16 vCPUs (AMD EPYC)."]}}